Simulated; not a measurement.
{"formula": "Mg2HfO4", "space_group": "C2/m", "property": "infrared spectrum", "method": {"name": "r²SCAN, from the harmonic vibrations at Γ and the Born charges", "program": "dft", "known_error": "In our tests of r²SCAN on 200 measured infrared and Raman lines of 41 crystals, half of the frequencies were within 1.6% and nine in ten within 7%, soft ones worst, but no intensity was compared with a measurement."}, "notes": ["By symmetry, the optical modes are 6Ag + 3Bg, seen in Raman spectra alone; and 3Au + 6Bu, seen in infrared spectra alone.", "Only a few kinds of bond are examined in naming a mode's motion, so it may also stretch others.", "The lines are at their harmonic, transverse frequencies. Stability away from Γ wasn't calculated. Intensities are areas, averaged over directions and for a mole of the formula as it's written. A relative one has the largest as 100, and is null where symmetry forbids the line. Brackets give the direction of the field that is absorbed. Only the main shares of the kinetic energy are given.", "The values leave out spin–orbit coupling.", "The remaining notes are on the crystal's structure and ground state.", "The gap in r²SCAN is typically 20 to 30% too narrow, by our tests."], "caution": "Some of these results are doubtful; see the notes after them.", "structure": {"cell": {"a": 10.979, "b": 3.302, "c": 5.133, "beta": 106.39}, "sites": [["Mg", "4i", 0.3538, 0, 0.4777], ["Hf", "2a", 0, 0, 0], ["O", "4i", 0.1628, 0, 0.3217], ["O", "4i", 0.4478, 0, 0.2057]], "relaxed_in": "r²SCAN", "starting_structure": "a calculated one from the Alexandria database"}, "values": {"infrared_active_lines": 9, "strongest_line_cm-1": 338, "its_intensity_km_per_mol": 1251, "total_intensity_km_per_mol": 5221, "highest_polar_longitudinal_frequency_cm-1": 744, "lines": [{"frequency_cm-1": 141, "symmetry": "Au (∥ b)", "relative_intensity": 24, "raman_active": false, "kinetic_energy": "Hf 37%, Mg 34%, O 29%"}, {"frequency_cm-1": 156, "symmetry": "Ag", "relative_intensity": null, "raman_active": true, "kinetic_energy": "O 67%, Mg 33%"}, {"frequency_cm-1": 204, "symmetry": "Bu (⊥ b)", "relative_intensity": 31, "raman_active": false, "kinetic_energy": "Mg 52%, O 32%, Hf 16%", "motion": "stretches Mg–O"}, {"frequency_cm-1": 265, "symmetry": "Bu (⊥ b)", "relative_intensity": 22, "raman_active": false, "kinetic_energy": "O 66%, Hf 19%"}, {"frequency_cm-1": 280, "symmetry": "Bg", "relative_intensity": null, "raman_active": true, "kinetic_energy": "Mg 74%, O 26%"}, {"frequency_cm-1": 325, "symmetry": "Bu (⊥ b)", "relative_intensity": 29, "raman_active": false, "kinetic_energy": "O 39%, Hf 37%, Mg 24%"}, {"frequency_cm-1": 335, "symmetry": "Ag", "relative_intensity": null, "raman_active": true, "kinetic_energy": "Mg 63%, O 37%"}, {"frequency_cm-1": 338, "symmetry": "Au (∥ b)", "relative_intensity": 100, "raman_active": false, "kinetic_energy": "O 83%, Mg 15%", "motion": "stretches Hf–O"}, {"frequency_cm-1": 391, "symmetry": "Ag", "relative_intensity": null, "raman_active": true, "kinetic_energy": "O 67%, Mg 33%", "motion": "stretches Mg–O"}, {"frequency_cm-1": 429, "symmetry": "Bg", "relative_intensity": null, "raman_active": true, "kinetic_energy": "O 98%", "motion": "stretches Hf–O"}, {"frequency_cm-1": 462, "symmetry": "Bu (⊥ b)", "relative_intensity": 17, "raman_active": false, "kinetic_energy": "O 59%, Mg 37%"}, {"frequency_cm-1": 479, "symmetry": "Ag", "relative_intensity": null, "raman_active": true, "kinetic_energy": "Mg 65%, O 35%"}, {"frequency_cm-1": 508, "symmetry": "Bu (⊥ b)", "relative_intensity": 86, "raman_active": false, "kinetic_energy": "O 83%, Mg 16%", "motion": "stretches Mg–O and Hf–O"}, {"frequency_cm-1": 525, "symmetry": "Au (∥ b)", "relative_intensity": 34, "raman_active": false, "kinetic_energy": "O 66%, Mg 34%", "motion": "stretches Mg–O"}, {"frequency_cm-1": 552, "symmetry": "Bg", "relative_intensity": null, "raman_active": true, "kinetic_energy": "O 75%, Mg 25%", "motion": "stretches Mg–O"}, {"frequency_cm-1": 554, "symmetry": "Bu (⊥ b)", "relative_intensity": 75, "raman_active": false, "kinetic_energy": "O 77%, Mg 22%", "motion": "stretches Mg–O"}, {"frequency_cm-1": 648, "symmetry": "Ag", "relative_intensity": null, "raman_active": true, "kinetic_energy": "O 96%", "motion": "stretches Mg–O and Hf–O"}, {"frequency_cm-1": 735, "symmetry": "Ag", "relative_intensity": null, "raman_active": true, "kinetic_energy": "O 98%", "motion": "stretches Hf–O and Mg–O"}]}, "ground_state": {"method": "r²SCAN", "program": "dft", "energy_above_hull_meV_per_atom": 90, "magnetic_order": "none"}, "notes_on_the_results": {"notes": ["The second strongest line, at 508 cm⁻¹, is 86% as strong as the strongest, so a small error could make them change places.", "The Born charges, as means over directions and each element's atoms, are 1.98 for Mg, 4.76 for Hf and −2.18 for O. A line's dipole needn't follow from the mean Born charges, since their principal values run from 3.09 to 6.11 for Hf and from −3.18 to −1.35 for O."]}, "run_times": {"this_property": ["r²SCAN DFPT Γ-point phonons, permittivity and Born charges with their ground state (7 atoms, 120 k-points, further k-points of its own for the field's response): 14 s on 16 vCPUs (AMD EPYC)."]}}